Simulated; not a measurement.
{"material": "amorphous Ti₀.₉P₀.₁O₂.₀₅ on InP", "family": "amorphous insulators on silicon, germanium and other cubic channels", "design": {"channel": "InP", "host": "Ti", "guest": "P", "share": 0.1, "nitrogen": 0}, "what": "one cell of amorphous Ti₀.₉P₀.₁O₂.₀₅", "formula": "Ti31O72P4", "method": "Quenched from the melt with the learned potential PET-MAD, which also gave the vibrations, and relaxed with its cell in r²SCAN (our DFT code). The gap with vibrations is from one snapshot, so its difference from the gap at rest is noisy. A gap is at Γ. It passes over one filled level for every 20 anions, and up to as many empty ones that are spread over fewer than ten atoms. The number of empty levels that are passed over is 0 in r²SCAN, 0 in HSE06, and in dielectric-dependent PBE0 0 at rest and 2 in the snapshot. So those four gaps may not all end on the same level. With no empty level passed over in each, and the same filled ones, the gaps would be 3.52, 4.72, 5.69 and 5.32 eV. Our DFT code is version 0.2.0, and VASP is version 6.6.1, in our patched build r10. PET-MAD gives forces in two ways, as the gradient of its energy and by a quicker direct prediction, which needn't agree with it. This cell was quenched with the gradient, and the glasses in the method's own check against measurements with the direct forces. The optical permittivity is from r²SCAN in VASP.", "check_against_measurements": {"summary": "This method failed its check, against internal photoemission from one group on 12 channels and photoemission from seven groups on silicon. Between channels, a change in the insulator's conduction edge over the channel's valence edge was 0.68 eV off (root mean square), where 0.5 was allowed and predicting no change gives 0.70. A change of insulator was 0.69 eV off for electrons, against 0.64, and 0.87 for holes, against 0.92. Without silica, both were about twice as far off as predicting no change. Against internal photoemission, the conduction edges of insulators other than silica lay 0.5 eV too low on silicon, on average, and 0.5 eV too high on germanium. Barriers for holes were 0.7 eV too high on average, and Al₂O₃'s and HfO₂'s on silicon 0.9 to 2.3 eV too high. Nine of the alloy channels weren't compared, SiGe among them. The channel's gap, which the barrier for electrons subtracts, is unchecked, as are the density, the permittivity and the bonds.", "properties": {}}, "caveats": ["By our own rule, a cell is partly crystallised if its cations' strongest Bragg peak is over half a perfect crystal's. Glassy ones have 0.15 to 0.4 of it, and some lie between.", "The hybrid's gaps of these glasses can miss those of real films by about 2 eV either way. Silica's is 9.9 eV against a measured 8.9 (Afanas'ev and Stesmans, 2000)."], "quench_ps": 13.8, "partly_crystallised": false, "density_g_cm3": 2.747, "optical_permittivity_zz": 3.688, "gap_ev": {"r2scan": 3.523, "hse06": 4.718, "dielectric_dependent_pbe0": 5.694, "dielectric_dependent_pbe0_with_vibrations": 5.388}, "cations": {"P": {"anions_around": 4.0, "median_bond_angstrom": 1.538}, "Ti": {"anions_around": 4.742, "median_bond_angstrom": 1.852}}, "largest_force_left_ev_angstrom": 0.049, "structure_from_learned_potential": {"lattice_angstrom": [[11.874, 0.0, 0.0], [0.0, 11.874, 0.0], [0.0, 0.0, 11.874]], "sites_fractional": [["Ti", 0.405, 0.4595, 0.8407], ["P", 0.5033, 0.3514, 0.6263], ["Ti", 0.7952, 0.9178, 0.5706], ["O", 0.8172, 0.2646, 0.4914], ["Ti", 0.1952, 0.0375, 0.1261], ["O", 0.5415, 0.683, 0.2749], ["Ti", 0.9836, 0.6229, 0.1953], ["O", 0.9338, 0.8453, 0.4942], ["O", 0.5264, 0.8003, 0.4995], ["O", 0.6258, 0.7144, 0.0328], ["O", 0.5329, 0.3988, 0.9016], ["Ti", 0.0558, 0.2078, 0.9874], ["O", 0.9885, 0.5459, 0.5158], ["O", 0.9221, 0.1383, 0.9602], ["O", 0.4172, 0.9851, 0.6404], ["O", 0.8394, 0.9613, 0.8266], ["O", 0.1672, 0.9354, 0.4444], ["O", 0.8951, 0.4904, 0.8202], ["P", 0.8575, 0.8312, 0.8166], ["Ti", 0.8936, 0.4427, 0.972], ["P", 0.5481, 0.1249, 0.9847], ["Ti", 0.5253, 0.8699, 0.6355], ["O", 0.2354, 0.1286, 0.4815], ["O", 0.3268, 0.9639, 0.1267], ["Ti", 0.4823, 0.2412, 0.3679], ["O", 0.6568, 0.9379, 0.6353], ["O", 0.0407, 0.0958, 0.3924], ["Ti", 0.8283, 0.5849, 0.4521], ["Ti", 0.2355, 0.3311, 0.4373], ["O", 0.8998, 0.7536, 0.081], ["O", 0.0787, 0.4064, 0.6951], ["O", 0.9763, 0.8063, 0.8659], ["O", 0.9129, 0.6698, 0.3302], ["O", 0.5494, 0.0221, 0.063], ["O", 0.5531, 0.4932, 0.1167], ["O", 0.7762, 0.9559, 0.0484], ["Ti", 0.1406, 0.7567, 0.7819], ["O", 0.4693, 0.2341, 0.6715], ["Ti", 0.767, 0.3189, 0.359], ["Ti", 0.3734, 0.1224, 0.5985], ["O", 0.2898, 0.7352, 0.7834], ["O", 0.8177, 0.5175, 0.615], ["O", 0.4294, 0.443, 0.6869], ["O", 0.2553, 0.3013, 0.5892], ["Ti", 0.0837, 0.8329, 0.524], ["Ti", 0.1077, 0.5682, 0.4185], ["O", 0.2182, 0.1371, 0.0073], ["O", 0.0921, 0.9433, 0.066], ["O", 0.7262, 0.6891, 0.447], ["O", 0.5553, 0.7765, 0.7575], ["Ti", 0.8584, 0.8298, 0.3404], ["O", 0.3857, 0.6889, 0.0737], ["O", 0.679, 0.5604, 0.8067], ["O", 0.625, 0.3781, 0.663], ["O", 0.1652, 0.7471, 0.9445], ["O", 0.7792, 0.4715, 0.3677], ["O", 0.4949, 0.358, 0.4999], ["O", 0.0727, 0.5299, 0.2732], ["O", 0.4619, 0.136, 0.4748], ["O", 0.1034, 0.308, 0.3568], ["Ti", 0.462, 0.001, 0.1948], ["O", 0.732, 0.7994, 0.2301], ["O", 0.0957, 0.7164, 0.1504], ["Ti", 0.7526, 0.4428, 0.7277], ["Ti", 0.6044, 0.3801, 0.0296], ["Ti", 0.7577, 0.8046, 0.0816], ["O", 0.5297, 0.9064, 0.2904], ["O", 0.0295, 0.1996, 0.6191], ["O", 0.7665, 0.7736, 0.8894], ["O", 0.9146, 0.539, 0.0835], ["O", 0.6279, 0.2794, 0.3213], ["O", 0.1242, 0.2281, 0.8483], ["Ti", 0.9851, 0.5191, 0.6813], ["Ti", 0.6116, 0.6819, 0.8599], ["Ti", 0.8752, 0.2044, 0.6174], ["O", 0.0092, 0.3489, 0.0027], ["O", 0.8453, 0.0543, 0.6047], ["O", 0.4682, 0.6133, 0.8813], ["O", 0.1431, 0.7103, 0.4613], ["O", 0.069, 0.1668, 0.1481], ["O", 0.2779, 0.5316, 0.9064], ["O", 0.6557, 0.1188, 0.9112], ["O", 0.7377, 0.9066, 0.4257], ["O", 0.8229, 0.2959, 0.7275], ["O", 0.8458, 0.8046, 0.6923], ["Ti", 0.519, 0.6445, 0.1308], ["Ti", 0.2935, 0.1827, 0.872], ["P", 0.1649, 0.0564, 0.4022], ["Ti", 0.319, 0.6712, 0.9291], ["O", 0.4566, 0.1355, 0.2516], ["O", 0.874, 0.262, 0.2636], ["O", 0.1158, 0.8595, 0.6699], ["O", 0.5577, 0.2316, 0.0581], ["O", 0.9429, 0.909, 0.2657], ["O", 0.3271, 0.3255, 0.8658], ["Ti", 0.6048, 0.7939, 0.367], ["Ti", 0.015, 0.2107, 0.2846], ["O", 0.266, 0.1381, 0.7281], ["O", 0.2147, 0.0623, 0.2841], ["Ti", 0.0488, 0.8022, 0.0358], ["O", 0.2232, 0.4826, 0.4559], ["Ti", 0.1436, 0.2637, 0.6906], ["Ti", 0.7986, 0.0548, 0.9408], ["O", 0.3477, 0.3113, 0.3406], ["O", 0.7542, 0.3835, 0.9961], ["O", 0.4417, 0.1246, 0.9132], ["O", 0.0695, 0.6356, 0.7232]]}, "structure_after_r2scan": {"lattice_angstrom": [[11.612, 0.124, -0.373], [0.124, 12.356, -0.149], [-0.373, -0.149, 11.642]], "sites_fractional": [["Ti", 0.4033, 0.4544, 0.8515], ["P", 0.482, 0.3577, 0.6251], ["Ti", 0.7871, 0.9189, 0.5736], ["O", 0.8167, 0.2713, 0.4863], ["Ti", 0.1978, 0.0359, 0.1218], ["O", 0.5466, 0.6736, 0.2756], ["Ti", 0.992, 0.6338, 0.199], ["O", 0.9241, 0.8445, 0.5022], ["O", 0.5128, 0.7983, 0.4973], ["O", 0.6291, 0.7102, 0.0285], ["O", 0.5515, 0.3999, 0.8915], ["Ti", 0.0646, 0.2108, 0.9851], ["O", 0.9898, 0.5486, 0.515], ["O", 0.9344, 0.135, 0.952], ["O", 0.4217, 0.9895, 0.6444], ["O", 0.8361, 0.9564, 0.8213], ["O", 0.1376, 0.9362, 0.4412], ["O", 0.896, 0.4794, 0.8166], ["P", 0.85, 0.83, 0.8159], ["Ti", 0.9039, 0.4433, 0.9738], ["P", 0.5604, 0.1264, 0.9888], ["Ti", 0.5171, 0.8666, 0.6374], ["O", 0.2532, 0.0944, 0.49], ["O", 0.3318, 0.9638, 0.1056], ["Ti", 0.4775, 0.2328, 0.3587], ["O", 0.6522, 0.9274, 0.6461], ["O", 0.057, 0.1169, 0.3837], ["Ti", 0.8272, 0.5832, 0.4468], ["Ti", 0.2591, 0.3555, 0.4344], ["O", 0.9021, 0.7505, 0.0834], ["O", 0.0817, 0.4051, 0.6866], ["O", 0.9718, 0.8042, 0.8722], ["O", 0.9085, 0.6699, 0.3289], ["O", 0.5671, 0.028, 0.0675], ["O", 0.5567, 0.4909, 0.111], ["O", 0.7943, 0.953, 0.0485], ["Ti", 0.1288, 0.753, 0.7897], ["O", 0.4712, 0.245, 0.6741], ["Ti", 0.7666, 0.3244, 0.3503], ["Ti", 0.3825, 0.1225, 0.5972], ["O", 0.2812, 0.7274, 0.7895], ["O", 0.816, 0.5108, 0.6067], ["O", 0.4051, 0.4392, 0.6937], ["O", 0.2396, 0.2886, 0.5677], ["Ti", 0.0785, 0.8371, 0.5324], ["Ti", 0.1175, 0.5765, 0.4328], ["O", 0.2181, 0.1298, 0.9984], ["O", 0.0887, 0.9442, 0.0664], ["O", 0.7246, 0.6882, 0.446], ["O", 0.5387, 0.7715, 0.7576], ["Ti", 0.8513, 0.8246, 0.3419], ["O", 0.3878, 0.6881, 0.0792], ["O", 0.6808, 0.5644, 0.7987], ["O", 0.6062, 0.3985, 0.6409], ["O", 0.1636, 0.7398, 0.9552], ["O", 0.7773, 0.4722, 0.3577], ["O", 0.4434, 0.3607, 0.4973], ["O", 0.0895, 0.5465, 0.281], ["O", 0.475, 0.1426, 0.4789], ["O", 0.1129, 0.3319, 0.3566], ["Ti", 0.4684, 0.9942, 0.1852], ["O", 0.7245, 0.8009, 0.2231], ["O", 0.1035, 0.7293, 0.1677], ["Ti", 0.7449, 0.4446, 0.718], ["Ti", 0.6143, 0.3786, 0.0299], ["Ti", 0.7593, 0.8076, 0.0765], ["O", 0.5199, 0.8941, 0.2831], ["O", 0.016, 0.1939, 0.6266], ["O", 0.758, 0.7804, 0.8871], ["O", 0.9363, 0.5469, 0.0779], ["O", 0.6194, 0.2873, 0.3205], ["O", 0.13, 0.243, 0.8463], ["Ti", 0.9829, 0.5144, 0.6805], ["Ti", 0.6057, 0.6772, 0.8574], ["Ti", 0.8585, 0.2029, 0.617], ["O", 0.0155, 0.3464, 0.0143], ["O", 0.8245, 0.0588, 0.5973], ["O", 0.4687, 0.6049, 0.8862], ["O", 0.1434, 0.7155, 0.479], ["O", 0.0883, 0.1732, 0.1505], ["O", 0.2752, 0.5276, 0.9108], ["O", 0.6668, 0.1174, 0.9148], ["O", 0.723, 0.8985, 0.4267], ["O", 0.8036, 0.2977, 0.7228], ["O", 0.8384, 0.7991, 0.6897], ["Ti", 0.5282, 0.6393, 0.127], ["Ti", 0.2988, 0.1893, 0.8769], ["P", 0.1684, 0.0471, 0.4002], ["Ti", 0.3163, 0.6632, 0.9329], ["O", 0.4584, 0.1235, 0.2478], ["O", 0.8775, 0.2696, 0.2576], ["O", 0.1076, 0.8602, 0.6838], ["O", 0.5708, 0.2333, 0.0589], ["O", 0.9369, 0.9, 0.2731], ["O", 0.3424, 0.3251, 0.8946], ["Ti", 0.5969, 0.7885, 0.3707], ["Ti", 0.0288, 0.2314, 0.2819], ["O", 0.2729, 0.1536, 0.7256], ["O", 0.2225, 0.0335, 0.285], ["Ti", 0.0517, 0.8031, 0.045], ["O", 0.244, 0.4994, 0.4694], ["Ti", 0.1397, 0.2627, 0.6833], ["Ti", 0.8105, 0.0485, 0.9423], ["O", 0.3403, 0.297, 0.3169], ["O", 0.7669, 0.3891, 0.009], ["O", 0.4486, 0.1222, 0.9133], ["O", 0.0587, 0.6329, 0.7307]]}, "run_times": ["r²SCAN and HSE06 on the channel's crystal in our DFT code (8 atoms): 28 s on 16 vCPUs (AMD EPYC).", "melt and quench of the insulator on the channel with PET-MAD, 10 runs (234 atoms): 534 to 1,505 s each on 16 vCPUs (AMD EPYC, Intel Xeon).", "r²SCAN relaxation of the stack in our DFT code, 10 runs (234 atoms): 220 to 837 s each on 16 vCPUs (AMD EPYC, Intel Xeon).", "melt, quench and vibrations of the glass with PET-MAD, on its energy's gradient, 6 runs (107 atoms): 3,587 to 3,817 s each on 4 vCPUs (AMD EPYC).", "r²SCAN relaxation of the glass in our DFT code, 6 runs (107 atoms): 147 to 732 s each on 16 vCPUs (AMD EPYC, Intel Xeon).", "levels of the glass in our DFT code, once with HSE06 and twice with dielectric-dependent PBE0, 6 runs (107 atoms): 307 to 681 s each on 16 vCPUs (AMD EPYC, Intel Xeon)."]}